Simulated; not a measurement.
{"formula": "Ti", "space_group": "P6_3/mmc", "property": "the elastic constants, and the bulk, shear and Young's moduli", "method": {"name": "small strains, starting from the crystal as relaxed in vdW-DF-cx", "program": "VASP 6.6.1", "run_in": "vdW-DF-cx", "as_run": ["VASP strained the relaxed crystal, in vdW-DF-cx."], "in_general": "The cell is strained slightly along each independent direction, its atoms are relaxed, and the elastic constants are read from the stresses, in the ground state's own method and magnetic order. The moduli are Hill's means for a dense polycrystal at 0 K. They say how a perfect crystal gives at first, and nothing of when it yields or breaks. Our DFT code, VASP or ABINIT gives the forces and stresses, and our own scripts fit the constants to them. Outside our DFT code they also relax the atoms, and they correct VASP's stress for its cutoff."}, "notes": ["VASP strained the relaxed crystal, in vdW-DF-cx."], "values": {"bulk_modulus_in_GPa": 119, "shear_modulus_in_GPa": 48, "Young's_modulus_in_GPa": 126}, "structure": {"cell": {"a": 2.903, "c": 4.595}, "sites": [["Ti", "2c", "1/3", "2/3", 0.25]], "relaxed_in": "vdW-DF-cx", "starting_structure": "a measured one from the Crystallography Open Database"}, "notes_on_the_results": {"notes": ["Elastic constants in GPa (atoms relaxed under strains of about 2%, x along a and y in the plane of a and b): C₁₁ = 185, C₁₂ = 86.7, C₁₃ = 82.4, C₃₃ = 197, C₄₄ = 42.5.", "A polycrystal, by Hill's mean: bulk modulus 119 GPa, shear modulus 47.6 GPa, Young's modulus 126 GPa, Poisson's ratio 0.32."]}, "run_times": {"this_calculation": ["The learned potential PET-OMat, finite-difference Hessian to precondition DFT's relaxation, 4 runs (2 atoms): 1 to 8 s each on 4 vCPUs (Intel Xeon), summing to 18 s.", "VASP, vdW-DF-cx relaxation in a fixed cell for the elastic constants, 4 runs (2 atoms, 14,112 k-points): from 40 s (1 step) to 20 min (4 steps) on 16 vCPUs, summing to 34 min.", "Together these used 9.1 vCPU-hours."]}}